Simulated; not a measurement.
{"formula": "CuReO4", "space_group": "I4_1cd", "property": "band gap", "method": {"name": "HSE06, without phonons or spin–orbit coupling, but for the values that name the coupling", "program": "dft", "known_error": "In our tests on 25 oxides of early transition metals to which it gave 2 to 4 eV, HSE06 missed the measured gap, mostly an edge of absorption, by 0.4 eV on average, and was usually too wide."}, "notes": ["The change that spin–orbit coupling makes to the gap is from HSE06 made self-consistent with it.", "The remaining notes are on the crystal's structure and ground state.", "r²SCAN binds monovalent Cu in oxides too weakly against divalent Cu and the metal, by about 0.1 eV for each Cu atom in our test against measurement. So it makes Cu₂O unstable against CuO and Cu, though the real one is stable."], "values": {"band_gap_eV": 2.67, "gap_type": "direct", "valence_top_at": "Γ", "conduction_bottom_at": "Γ", "least_direct_gap_eV": 2.67, "band_gap_with_spin_orbit_eV": 2.59, "least_direct_gap_with_spin_orbit_eV": 2.59}, "structure": {"cell": {"a": 13.77, "c": 7.533}, "sites": [["Cu", "16b", 0.1118, 0.1557, 0], ["Re", "16b", 0.1034, 0.3576, 0.6977], ["O", "16b", 0.0214, 0.3706, 0.1671], ["O", "16b", 0.0354, 0.1492, 0.5381], ["O", "16b", 0.1268, 0.2622, 0.8425], ["O", "16b", 0.1579, 0.3365, 0.4915]], "relaxed_in": "r²SCAN", "starting_structure": "a calculated one from the Materials Project"}, "ground_state": {"method": "r²SCAN", "program": "dft", "energy_above_hull_meV_per_atom": 1, "band_gap_eV": 1.64, "band_gap_with_spin_orbit_eV": 1.56, "magnetic_order": "none"}, "run_times": {"this_property": ["HSE06 single point with band energies, 2 runs (48 atoms, 3×3×3 k-mesh): 54 s (bands at 1 k-point) and 1.8 min (bands at 5 k-points) on 32 vCPUs.", "HSE06+SOC single point with band energies (48 atoms, 3×3×3 k-mesh, bands at 1 k-point): 7.5 min on 32 vCPUs (AMD EPYC).", "Together these used 5.5 vCPU-hours."]}}